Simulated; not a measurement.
{"formula": "Ba2Ag2SeSF2", "space_group": "P4mm", "property": "Raman spectrum", "method": {"name": "harmonic modes at Γ, from force constants, Born charges and Raman tensors by perturbation theory in r²SCAN, with Placzek's formula for a powder's areas at 532 nm and 300 K, off resonance", "program": "The DFT code, with our own scripts for the modes, their symmetries and their areas", "known_error": "In our tests on 40 insulators, half of 110 measured Raman lines were met within 1.4%, and nine in ten within 7%; the line of largest area was the one that is measured strongest in 8 of 10 crystals (whose spectra we took from memory), and no efficiency was set against a measured one."}, "notes": ["Strongest means of largest area. Widths aren't calculated, and a narrow line may stand taller.", "Only a few kinds of bond are examined in naming a mode's motion, so it may also stretch others.", "The remaining notes are on the crystal's structure and ground state.", "r²SCAN puts Cu's and Ag's filled d levels too high, so such a compound's gap is typically 0.6 to 1.1 eV too narrow, and can close."], "caution": "Some of these results are doubtful; see the notes after them.", "values": {"lines_allowed_by_symmetry": 14, "strongest_line_cm-1": 66, "strongest_line_percent_of_area": 38, "strongest_line_efficiency_1e-9_per_cm_per_sr": 390, "total_efficiency_1e-9_per_cm_per_sr": 1000, "lines": [{"frequency_cm-1": 46, "symmetry": "E", "area_percent_of_strongest": null, "kinetic_energy_and_motion": "Ag 65%, Ba 29%"}, {"frequency_cm-1": 64, "symmetry": "E", "area_percent_of_strongest": 61, "kinetic_energy_and_motion": "Ag 62%, Ba 18%"}, {"frequency_cm-1": 66, "symmetry": "B1", "area_percent_of_strongest": 100, "kinetic_energy_and_motion": "Ag 100%"}, {"frequency_cm-1": 81, "symmetry": "A1", "area_percent_of_strongest": 1, "kinetic_energy_and_motion": "Ba 48%, Ag 38%"}, {"frequency_cm-1": 85, "symmetry": "E", "area_percent_of_strongest": 11, "kinetic_energy_and_motion": "Ba 75%, Ag 22%"}, {"frequency_cm-1": 108, "symmetry": "E", "area_percent_of_strongest": 2, "kinetic_energy_and_motion": "Se 55%, Ba 19%, S 18%"}, {"frequency_cm-1": 124, "symmetry": "A1", "area_percent_of_strongest": 10, "kinetic_energy_and_motion": "Ba 43%, Se 41%"}, {"frequency_cm-1": 136, "symmetry": "A1", "area_percent_of_strongest": 7, "kinetic_energy_and_motion": "Ba 52%, Se 18%"}, {"frequency_cm-1": 163, "symmetry": "E", "area_percent_of_strongest": 20, "kinetic_energy_and_motion": "S 71%; stretches Ag–S"}, {"frequency_cm-1": 203, "symmetry": "E", "area_percent_of_strongest": 2, "kinetic_energy_and_motion": "F 88%; stretches Ba–F"}, {"frequency_cm-1": 204, "symmetry": "A1", "area_percent_of_strongest": 10, "kinetic_energy_and_motion": "S 65%, Se 19%; stretches Ag–S"}, {"frequency_cm-1": 208, "symmetry": "B1", "area_percent_of_strongest": 31, "kinetic_energy_and_motion": "F 100%; stretches Ba–F"}, {"frequency_cm-1": 254, "symmetry": "E", "area_percent_of_strongest": 9, "kinetic_energy_and_motion": "F 98%; stretches Ba–F"}, {"frequency_cm-1": 283, "symmetry": "A1", "area_percent_of_strongest": "<1", "kinetic_energy_and_motion": "F 78%; stretches Ba–F"}], "optical_modes_by_where_symmetry_allows_them": {"Raman": "2B1", "Raman and infrared": "5A1 + 7E"}, "mean_electronic_permittivity": 4.88}, "structure": {"cell": {"a": 4.297, "c": 9.445}, "sites": [["Ag", "2c", 0.5, 0, 0], ["Ba", "1a", 0, 0, 0.3258], ["Ba", "1b", 0.5, 0.5, 0.6508], ["Se", "1a", 0, 0, 0.8144], ["S", "1b", 0.5, 0.5, 0.1718], ["F", "2c", 0.5, 0, 0.4889]], "relaxed_in": "r²SCAN", "starting_structure": "a calculated one from the Open Quantum Materials Database"}, "ground_state": {"method": "r²SCAN", "program": "dft", "energy_above_hull_meV_per_atom": 2, "magnetic_order": "none"}, "notes_on_the_results": {"notes": ["Its lines under 50 cm⁻¹ aren't counted among the strongest, in the shares or in the efficiencies. They lie close to the laser's own line, and their areas go nearly as the inverse square of an unsure frequency. As calculated, and in percent of the strongest line above 50 cm⁻¹, the area is 5 at 46 cm⁻¹.", "A spectrum might not resolve the strongest and the line at 64.1 cm⁻¹. As one line, they would have an efficiency of 634 × 10⁻⁹ per cm and steradian, but only vibrations that symmetry makes equal count as one line here.", "In the vibration at 66 cm⁻¹, with the largest move of an atom taken as 0.1 Å, the first-order changes of length include −0.06 to +0.06 Å for Ag–S (2.69 Å long) and −0.06 to +0.06 Å for Ag–Se (2.77 Å long).", "For the three strongest lines above 50 cm⁻¹, the sites with at least 15% of the kinetic energy are: Ag (100%) in the B1 line at 66 cm⁻¹; Ag (62%) and Ba1 (16%) in the E line at 64 cm⁻¹; F (100%) in the B1 line at 208 cm⁻¹. An element's sites are numbered in the structure's order.", "With a least direct gap of only 1.81 eV in r²SCAN, the Raman strengths are rough, and in our test a gap of 1.2 eV gave ZnO the wrong strongest line. They grow fast as a gap narrows, so any error in the gap shows in them, and a laser of 2.33 eV that is near the real gap, or above it, gives other strengths, by resonance.", "Polar modes are given at their transverse frequencies, with only the Raman area that is scattered within about 15 cm⁻¹ of those. Their longitudinal and oblique waves scatter at other frequencies, up to 345 cm⁻¹, and are left out of the lines, the total and the shares.", "A separate calculation of its harmonic spectrum, by frozen waves, found no imaginary mode at its own wavevectors."]}, "run_times": {"this_property": ["r²SCAN DFPT Γ-point phonons, permittivity and Born charges with their ground state (8 atoms, 100 k-points, further k-points of its own for the field's response): 40 s on 16 vCPUs (Intel Xeon).", "r²SCAN DFPT Raman tensors and χ⁽²⁾ with their ground state (8 atoms, 108 k-points, 256-point k-mesh for the density and further k-points of its own for the field's response): 60 s on 16 vCPUs (AMD EPYC).", "Together these used 27 vCPU-minutes."]}}